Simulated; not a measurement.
{"material": "In₀.₃₇₅Al₀.₃₇₅Ga₀.₂₅N/In₀.₂₅Al₀.₃₇₅Ga₀.₃₇₅N on In₀.₁₂₅Ga₀.₈₇₅N(0001)", "family": "junctions of wurtzite nitrides and oxides", "design": {"substrate": "In0.125Ga0.875N", "face": "0001", "first": "In0.375Al0.375Ga0.25N", "second": "In0.25Al0.375Ga0.375N"}, "junction": "In₀.₃₇₅Al₀.₃₇₅Ga₀.₂₅N/In₀.₂₅Al₀.₃₇₅Ga₀.₃₇₅N on In₀.₁₂₅Ga₀.₈₇₅N(0001)", "substrate": "In0.125Ga0.875N", "face": "0001", "method": "VASP. Each layer is strained to the substrate's lattice and relaxed in r²SCAN+rVV10. Its band edges are HSE06's, plus the shift that spin–orbit coupling gives the valence edge in r²SCAN. A superlattice of the two, relaxed in r²SCAN, lines them up. An alloy's conduction edge is the centre of its lowest unfolded valley.", "check_against_measurements": {"summary": "Against ten measured wurtzite junctions, all with GaN or ZnO as one side, changes in the barrier for holes were worse than predicting none. That comes from ScAlN on GaN, which missed a second-hand value (Jin et al., 2020, as quoted by Lonergan et al., 2026) by 0.79 eV. Our DFT code gives the same barrier within 0.01, and the cause is unchecked. Scandium was left out of these rules after that was seen. The other nine missed by 0.07 on average, where their measured barriers average only 0.11 and none is over 0.25, so they miss the bar too. Of four barriers for electrons, two came out at about half the measured value, and one at over twice it. Larger barriers are unchecked, and the gaps weren't scored.", "properties": {"barrier for electrons": {"bar": "missed, with only four measured junctions against the six needed, which were 0.18 eV off on barriers that average 0.33", "least_change_taken_as_resolved": "0.35 eV"}, "barrier for holes": {"bar": "missed, with an error in a change of 0.25 eV, or 0.09 without one junction with scandium, where predicting no change has 0.17 and the bar is half of that", "least_change_taken_as_resolved": "0.35 eV"}}, "failed": {"barrier for holes, counting one junction with scandium, which was then left out of the family": "an error in a change of 0.25 eV, against a bar of 0.09 and 0.17 for predicting no change"}}, "limits": "The atoms are at rest and the interfaces abrupt. Each layer is taken as coherent and uniform, whether or not it could be grown so. This method's gaps are mostly too small, by up to about 0.3 eV in cubic III–V compounds, 0.5 in cubic II–VI ones and 0.9 in ZnO, so it can close a narrow gap that is really open. On this polar face the layers' polarisation gives them fields. The barriers are the steps at the interfaces, without those. An alloy's small cell can split its top valence bands without any strain, which lifts its valence edge. The small cell also mixes the valleys, so the conduction edge can lie 0.3 eV above the cell's lowest level, and is then uncertain by about 0.1. The line-up is the mean over two cuts of the alloy's cell, of which the first is shown.", "definition": "A barrier is the step in energy that a carrier meets in passing from the first layer into the second, as the mean of the superlattice's two interfaces. For electrons it is the second layer's conduction edge less the first's, and for holes the first layer's valence edge less the second's.", "barriers_eV": {"HSE06": {"electrons": 0.322, "holes": 0.082}, "HSE06 with spin–orbit coupling": {"electrons": 0.322, "holes": 0.083}}, "alignment_as_calculated": "of type I, with both carriers in the first layer, though its smaller barrier is near enough to zero for the method's error to change the type", "fields_along_0001_in_the_superlattices_layers_MV_per_cm": [-0.1, 2.2], "first_layer": {"material": "In0.375Al0.375Ga0.25N", "cell": "one special quasirandom structure of 32 atoms", "unstrained_a_by_Vegards_law_A": 3.287, "mean_strain_in_plane_percent": -1.83, "strain_along_growth_axis_percent": 1.23, "mean_tensile_stress_in_plane_GPa": -6.9, "mean_bond_lengths_A": {"Al–N": 1.903, "Ga–N": 1.955, "In–N": 2.111}, "band_gap_eV": {"HSE06": 2.506, "HSE06 with spin–orbit coupling": 2.505}, "HSE06_valleys_above_conduction_edge_eV": {"Γ": [0.0], "U": [2.37, 2.36, 2.38], "K": [3.14], "M": [3.38, 3.35, 3.31]}, "r2SCAN_splitting_of_top_two_valence_bands_by_strain_and_the_cells_low_symmetry_eV": 0.056, "structure_before_relaxing": {"cell_A": [[6.454, 0.0, 0.0], [-3.227, 5.589, 0.0], [0.0, 0.0, 10.722]], "symbols": ["In", "N", "Al", "N", "In", "N", "Ga", "N", "Al", "N", "In", "N", "Ga", "N", "In", "N", "Ga", "N", "In", "N", "Al", "N", "Al", "N", "Ga", "N", "In", "N", "Al", "N", "Al", "N"], "positions_A": [[-0.0, 1.863, 1.34], [-0.0, 1.863, 3.351], [1.614, 0.932, 4.021], [1.614, 0.932, 0.67], [-0.0, 1.863, 6.701], [-0.0, 1.863, 8.712], [1.614, 0.932, 9.382], [1.614, 0.932, 6.031], [-1.614, 4.658, 1.34], [-1.614, 4.658, 3.351], [-0.0, 3.726, 4.021], [-0.0, 3.726, 0.67], [-1.614, 4.658, 6.701], [-1.614, 4.658, 8.712], [-0.0, 3.726, 9.382], [-0.0, 3.726, 6.031], [3.227, 1.863, 1.34], [3.227, 1.863, 3.351], [4.84, 0.932, 4.021], [4.84, 0.932, 0.67], [3.227, 1.863, 6.701], [3.227, 1.863, 8.712], [4.84, 0.932, 9.382], [4.84, 0.932, 6.031], [1.614, 4.658, 1.34], [1.614, 4.658, 3.351], [3.227, 3.726, 4.021], [3.227, 3.726, 0.67], [1.614, 4.658, 6.701], [1.614, 4.658, 8.712], [3.227, 3.726, 9.382], [3.227, 3.726, 6.031]]}, "structure_after_relaxing": {"cell_A": [[6.454, 0.0, 0.0], [-3.227, 5.589, 0.0], [0.0, 0.0, 10.735]], "symbols": ["In", "N", "Al", "N", "In", "N", "Ga", "N", "Al", "N", "In", "N", "Ga", "N", "In", "N", "Ga", "N", "In", "N", "Al", "N", "Al", "N", "Ga", "N", "In", "N", "Al", "N", "Al", "N"], "positions_A": [[-0.008, 1.806, 1.352], [0.114, 1.796, 3.489], [1.646, 0.92, 3.992], [1.701, 0.823, 0.595], [0.063, 1.826, 6.749], [-0.028, 1.733, 8.874], [1.632, 0.913, 9.405], [1.798, 0.89, 5.929], [-1.633, 4.676, 1.304], [-1.65, 4.822, 3.199], [-0.009, 3.799, 4.044], [-0.057, 3.831, 0.795], [-1.609, 4.688, 6.749], [-1.753, 4.706, 8.68], [-0.014, 3.763, 9.416], [0.06, 3.866, 6.204], [3.211, 1.849, 1.238], [3.086, 1.801, 3.195], [4.776, 0.926, 4.09], [4.728, 0.876, 0.518], [3.229, 1.844, 6.786], [3.247, 1.884, 8.715], [4.819, 0.912, 9.366], [4.72, 0.853, 6.222], [1.622, 4.663, 1.239], [1.64, 4.679, 3.14], [3.224, 3.72, 4.053], [3.271, 3.739, 0.569], [1.641, 4.671, 6.828], [1.742, 4.723, 8.711], [3.227, 3.735, 9.358], [3.195, 3.694, 6.219]]}}, "second_layer": {"material": "In0.25Al0.375Ga0.375N", "cell": "one special quasirandom structure of 32 atoms", "unstrained_a_by_Vegards_law_A": 3.242, "mean_strain_in_plane_percent": -0.46, "strain_along_growth_axis_percent": 0.55, "mean_tensile_stress_in_plane_GPa": -1.5, "mean_bond_lengths_A": {"Al–N": 1.913, "Ga–N": 1.961, "In–N": 2.105}, "band_gap_eV": {"HSE06": 2.909, "HSE06 with spin–orbit coupling": 2.91}, "HSE06_valleys_above_conduction_edge_eV": {"Γ": [0.0], "U": [2.21, 2.25, 2.23], "K": [2.97], "M": [3.12, 3.14, 3.11]}, "r2SCAN_splitting_of_top_two_valence_bands_by_strain_and_the_cells_low_symmetry_eV": 0.062, "structure_before_relaxing": {"cell_A": [[6.454, 0.0, 0.0], [-3.227, 5.589, 0.0], [0.0, 0.0, 10.499]], "symbols": ["Al", "N", "Ga", "N", "In", "N", "Al", "N", "In", "N", "Ga", "N", "Al", "N", "Ga", "N", "Al", "N", "In", "N", "Ga", "N", "Al", "N", "In", "N", "Ga", "N", "Al", "N", "Ga", "N"], "positions_A": [[-0.0, 1.863, 1.312], [-0.0, 1.863, 3.281], [1.614, 0.932, 3.937], [1.614, 0.932, 0.656], [-0.0, 1.863, 6.562], [-0.0, 1.863, 8.531], [1.614, 0.932, 9.187], [1.614, 0.932, 5.906], [-1.614, 4.658, 1.312], [-1.614, 4.658, 3.281], [-0.0, 3.726, 3.937], [-0.0, 3.726, 0.656], [-1.614, 4.658, 6.562], [-1.614, 4.658, 8.531], [-0.0, 3.726, 9.187], [-0.0, 3.726, 5.906], [3.227, 1.863, 1.312], [3.227, 1.863, 3.281], [4.84, 0.932, 3.937], [4.84, 0.932, 0.656], [3.227, 1.863, 6.562], [3.227, 1.863, 8.531], [4.84, 0.932, 9.187], [4.84, 0.932, 5.906], [1.614, 4.658, 1.312], [1.614, 4.658, 3.281], [3.227, 3.726, 3.937], [3.227, 3.726, 0.656], [1.614, 4.658, 6.562], [1.614, 4.658, 8.531], [3.227, 3.726, 9.187], [3.227, 3.726, 5.906]]}, "structure_after_relaxing": {"cell_A": [[6.454, 0.0, 0.0], [-3.227, 5.589, 0.0], [0.0, 0.0, 10.527]], "symbols": ["Al", "N", "Ga", "N", "In", "N", "Al", "N", "In", "N", "Ga", "N", "Al", "N", "Ga", "N", "Al", "N", "In", "N", "Ga", "N", "Al", "N", "In", "N", "Ga", "N", "Al", "N", "Ga", "N"], "positions_A": [[0.015, 1.873, 1.22], [0.099, 1.931, 3.165], [1.63, 0.963, 3.917], [1.621, 1.055, 0.594], [0.027, 1.851, 6.636], [-0.001, 1.804, 8.744], [1.62, 0.936, 9.226], [1.719, 0.85, 5.874], [-1.626, 4.654, 1.33], [-1.623, 4.646, 3.46], [0.012, 3.718, 4.002], [-0.014, 3.592, 0.554], [-1.597, 4.673, 6.566], [-1.612, 4.721, 8.5], [-0.012, 3.73, 9.171], [0.006, 3.854, 5.968], [3.211, 1.877, 1.226], [3.129, 1.944, 3.146], [4.827, 0.972, 3.938], [4.831, 1.068, 0.618], [3.215, 1.842, 6.635], [3.215, 1.806, 8.592], [4.825, 0.94, 9.225], [4.745, 0.84, 6.049], [1.624, 4.638, 1.286], [1.625, 4.545, 3.4], [3.216, 3.698, 4.037], [3.239, 3.577, 0.508], [1.6, 4.657, 6.623], [1.606, 4.705, 8.544], [3.232, 3.718, 9.12], [3.225, 3.75, 6.032]]}}, "superlattice_before_relaxing": {"cell_A": [[6.454, 0.0, 0.0], [-3.227, 5.589, 0.0], [0.0, 0.0, 31.893]], "symbols": ["In", "N", "Al", "N", "In", "N", "Ga", "N", "Al", "N", "In", "N", "Ga", "N", "In", "N", "Ga", "N", "In", "N", "Al", "N", "Al", "N", "Ga", "N", "In", "N", "Al", "N", "Al", "N", "In", "N", "Al", "N", "Al", "N", "In", "N", "Ga", "N", "In", "N", "Ga", "N", "In", "N", "Al", "N", "Ga", "N", "In", "N", "Al", "N", "In", "N", "Ga", "N", "Al", "N", "Ga", "N", "Al", "N", "In", "N", "Ga", "N", "Al", "N", "In", "N", "Ga", "N", "Al", "N", "Ga", "N", "Al", "N", "Ga", "N", "In", "N", "Ga", "N", "Al", "N", "In", "N", "In", "N", "Ga", "N"], "positions_A": [[-0.008, 1.806, 1.352], [0.114, 1.796, 3.489], [1.646, 0.92, 3.992], [1.701, 0.823, 0.595], [0.063, 1.826, 6.749], [-0.028, 1.733, 8.874], [1.632, 0.913, 9.405], [1.798, 0.89, 5.929], [-1.633, 4.676, 1.304], [-1.65, 4.822, 3.199], [-0.009, 3.799, 4.044], [-0.057, 3.831, 0.795], [-1.609, 4.688, 6.749], [-1.753, 4.706, 8.68], [-0.014, 3.763, 9.416], [0.06, 3.866, 6.204], [3.211, 1.849, 1.238], [3.086, 1.801, 3.195], [4.776, 0.926, 4.09], [4.728, 0.876, 0.518], [3.229, 1.844, 6.786], [3.247, 1.884, 8.715], [4.819, 0.912, 9.366], [4.72, 0.853, 6.222], [1.622, 4.663, 1.239], [1.64, 4.679, 3.14], [3.224, 3.72, 4.053], [3.271, 3.739, 0.569], [1.641, 4.671, 6.828], [1.742, 4.723, 8.711], [3.227, 3.735, 9.358], [3.195, 3.694, 6.219], [-0.008, 1.806, 12.087], [0.114, 1.796, 14.224], [1.646, 0.92, 14.727], [1.701, 0.823, 11.33], [-1.633, 4.676, 12.039], [-1.65, 4.822, 13.934], [-0.009, 3.799, 14.779], [-0.057, 3.831, 11.53], [3.211, 1.849, 11.973], [3.086, 1.801, 13.93], [4.776, 0.926, 14.825], [4.728, 0.876, 11.252], [1.622, 4.663, 11.974], [1.64, 4.679, 13.875], [3.224, 3.72, 14.788], [3.271, 3.739, 11.304], [0.015, 1.873, 17.322], [0.099, 1.931, 19.268], [1.63, 0.963, 20.019], [1.621, 1.055, 16.697], [0.027, 1.851, 22.739], [-0.001, 1.804, 24.847], [1.62, 0.936, 25.328], [1.719, 0.85, 21.976], [-1.626, 4.654, 17.432], [-1.623, 4.646, 19.562], [0.012, 3.718, 20.104], [-0.014, 3.592, 16.656], [-1.597, 4.673, 22.668], [-1.612, 4.721, 24.603], [-0.012, 3.73, 25.273], [0.006, 3.854, 22.071], [3.211, 1.877, 17.329], [3.129, 1.944, 19.248], [4.827, 0.972, 20.04], [4.831, 1.068, 16.721], [3.215, 1.842, 22.738], [3.215, 1.806, 24.694], [4.825, 0.94, 25.328], [4.745, 0.84, 22.152], [1.624, 4.638, 17.389], [1.625, 4.545, 19.503], [3.216, 3.698, 20.14], [3.239, 3.577, 16.611], [1.6, 4.657, 22.725], [1.606, 4.705, 24.647], [3.232, 3.718, 25.222], [3.225, 3.75, 22.134], [0.015, 1.873, 27.849], [0.099, 1.931, 29.795], [1.63, 0.963, 30.547], [1.621, 1.055, 27.224], [-1.626, 4.654, 27.959], [-1.623, 4.646, 30.089], [0.012, 3.718, 30.631], [-0.014, 3.592, 27.184], [3.211, 1.877, 27.856], [3.129, 1.944, 29.776], [4.827, 0.972, 30.567], [4.831, 1.068, 27.248], [1.624, 4.638, 27.916], [1.625, 4.545, 30.03], [3.216, 3.698, 30.667], [3.239, 3.577, 27.138]]}, "superlattice_after_relaxing": {"cell_A": [[6.454, 0.0, 0.0], [-3.227, 5.589, 0.0], [0.0, 0.0, 31.893]], "symbols": ["In", "N", "Al", "N", "In", "N", "Ga", "N", "Al", "N", "In", "N", "Ga", "N", "In", "N", "Ga", "N", "In", "N", "Al", "N", "Al", "N", "Ga", "N", "In", "N", "Al", "N", "Al", "N", "In", "N", "Al", "N", "Al", "N", "In", "N", "Ga", "N", "In", "N", "Ga", "N", "In", "N", "Al", "N", "Ga", "N", "In", "N", "Al", "N", "In", "N", "Ga", "N", "Al", "N", "Ga", "N", "Al", "N", "In", "N", "Ga", "N", "Al", "N", "In", "N", "Ga", "N", "Al", "N", "Ga", "N", "Al", "N", "Ga", "N", "In", "N", "Ga", "N", "Al", "N", "In", "N", "In", "N", "Ga", "N"], "positions_A": [[0.039, 1.863, 1.417], [0.102, 1.795, 3.539], [1.631, 0.909, 4.016], [1.693, 0.865, 0.567], [0.041, 1.81, 6.723], [-0.038, 1.73, 8.844], [1.629, 0.912, 9.352], [1.781, 0.87, 5.935], [-1.613, 4.693, 1.255], [-1.639, 4.83, 3.166], [-0.041, 3.795, 4.086], [-0.057, 3.824, 0.644], [-1.632, 4.676, 6.743], [-1.767, 4.7, 8.661], [-0.019, 3.763, 9.368], [0.042, 3.857, 6.224], [3.183, 1.859, 1.325], [3.052, 1.806, 3.254], [4.755, 0.904, 4.061], [4.747, 0.914, 0.762], [3.217, 1.836, 6.757], [3.24, 1.886, 8.676], [4.806, 0.908, 9.314], [4.702, 0.84, 6.198], [1.594, 4.649, 1.253], [1.593, 4.638, 3.152], [3.222, 3.739, 4.034], [3.264, 3.732, 0.69], [1.631, 4.663, 6.807], [1.738, 4.718, 8.681], [3.217, 3.732, 9.33], [3.182, 3.689, 6.196], [-0.019, 1.793, 11.973], [0.113, 1.782, 14.074], [1.625, 0.953, 14.662], [1.705, 0.823, 11.262], [-1.631, 4.69, 11.977], [-1.638, 4.856, 13.864], [-0.015, 3.768, 14.631], [-0.061, 3.833, 11.479], [3.205, 1.837, 11.92], [3.093, 1.78, 13.869], [4.805, 0.968, 14.791], [4.708, 0.87, 11.186], [1.61, 4.675, 11.922], [1.629, 4.725, 13.826], [3.234, 3.723, 14.625], [3.265, 3.74, 11.272], [0.064, 1.874, 17.401], [0.138, 1.922, 19.331], [1.646, 0.945, 20.096], [1.648, 1.066, 16.632], [0.031, 1.844, 22.767], [0.002, 1.802, 24.863], [1.625, 0.936, 25.336], [1.727, 0.839, 22.031], [-1.599, 4.685, 17.476], [-1.608, 4.639, 19.604], [0.025, 3.711, 20.161], [0.006, 3.585, 16.741], [-1.589, 4.664, 22.71], [-1.608, 4.718, 24.627], [-0.004, 3.728, 25.283], [0.011, 3.848, 22.113], [3.208, 1.872, 17.418], [3.122, 1.932, 19.318], [4.845, 0.977, 20.07], [4.857, 1.073, 16.942], [3.227, 1.835, 22.769], [3.221, 1.804, 24.711], [4.828, 0.937, 25.338], [4.753, 0.836, 22.176], [1.642, 4.615, 17.494], [1.64, 4.54, 19.589], [3.232, 3.69, 20.192], [3.264, 3.568, 16.725], [1.608, 4.654, 22.749], [1.612, 4.704, 24.659], [3.233, 3.716, 25.236], [3.238, 3.743, 22.173], [0.016, 1.874, 27.832], [0.096, 1.933, 29.757], [1.619, 0.97, 30.514], [1.623, 1.059, 27.215], [-1.624, 4.659, 27.933], [-1.628, 4.658, 30.048], [-0.007, 3.711, 30.592], [-0.008, 3.595, 27.181], [3.21, 1.877, 27.844], [3.124, 1.942, 29.748], [4.829, 0.992, 30.547], [4.831, 1.068, 27.244], [1.623, 4.643, 27.919], [1.615, 4.556, 30.03], [3.22, 3.698, 30.616], [3.234, 3.579, 27.14]]}, "run_times": ["r²SCAN+rVV10 relaxation of a strained layer in VASP, 2 runs (32 atoms): 1,521 to 2,275 s each on 16 vCPUs (AMD EPYC, Intel Xeon).", "r²SCAN and HSE06 levels of a strained layer in VASP, 2 runs (32 atoms): 2,412 to 3,457 s each on 16 vCPUs (Intel Xeon).", "r²SCAN levels of a strained layer, without and with spin–orbit coupling, in VASP, 2 runs (32 atoms): 1,181 to 1,218 s each on 16 vCPUs (AMD EPYC, Intel Xeon).", "r²SCAN relaxation of the superlattice in VASP, 2 runs (96 atoms): 1,484 to 2,346 s each on 60 vCPUs (AMD EPYC, Intel Xeon)."]}